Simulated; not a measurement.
{"formula": "W3Mo9Ge4", "space_group": "Pm", "property": "plasma frequency and Fermi velocity", "method": {"name": "r²SCAN", "program": "The DFT code and BoltzTraP2 26.3.1", "known_error": "In our tests on 28 metals, its plasma frequencies missed the measured ones by 13% in the median and were mostly too high, most of all in the magnets Fe and FeSn, at 1.7 and 2.6 times the measured."}, "notes": ["BoltzTraP2 interpolated the bands from 4928 irreducible k-points. The sums over the Fermi surface are at 300 K, without spin–orbit coupling. The plasma frequency is Drude's, unscreened. All electrons are taken to have one mean free path λ, which isn't calculated. Correlations that make electrons heavier are left out."], "values": {"plasma_frequency_eV": 5.48, "rms_fermi_velocity_1e5_m_per_s": 6.19, "resistivity_times_mean_free_path_1e-16_ohm_m2": 10.4, "lowest_plasma_frequency_eV": 5.1, "highest_plasma_frequency_eV": 5.77, "resistivity_times_mean_free_path_along_best_axis_1e-16_ohm_m2": 9.36, "resistivity_times_mean_free_path_along_worst_axis_1e-16_ohm_m2": 12.1}, "structure": {"cell": {"a": 4.941, "b": 4.927, "c": 9.909, "beta": 90}, "sites": [["W", "1a", 0, 0, 0], ["W", "1a", 0.0024, 0, 0.4999], ["W", "1b", 0.2501, 0.5, 0.6239], ["Mo", "1a", -0.0001, 0, 0.25], ["Mo", "1a", 0.002, 0, 0.7501], ["Mo", "1b", 0.2503, 0.5, 0.1241], ["Mo", "1b", 0.7498, 0.5, 0.124], ["Mo", "1b", 0.7503, 0.5, 0.6242], ["Mo", "2c", 0.4992, 0.25, 0.3762], ["Mo", "2c", 0.4994, 0.25, 0.8754], ["Ge", "1a", 0.5, 0, 0.1262], ["Ge", "1a", 0.5031, 0, 0.6263], ["Ge", "1b", 0.9987, 0.5, 0.3733], ["Ge", "1b", 0.999, 0.5, 0.874]], "relaxed_in": "r²SCAN", "starting_structure": "a calculated one from the Materials Project"}, "ground_state": {"method": "r²SCAN", "program": "dft", "energy_above_hull_meV_per_atom": 49, "magnetic_order": "none"}, "notes_on_the_results": {"notes": ["The plasma frequency is 5.77 eV along b, 5.54 along a and 5.10 along c, with a root mean square of 5.48. On their own k-mesh, these sums have 0.45 states per eV and atom at the Fermi level.", "The resistivity times λ is 9.36 × 10⁻¹⁶ Ω m² along b, 10.1 along a and 12.1 along c, with a harmonic mean of 10.4."]}, "run_times": {"this_property": ["r²SCAN single point with band energies, 14 runs (16 atoms, 180 k-points): from 35 s (bands at 253 k-points) to 4.1 min (bands at 860 k-points) on 16 vCPUs, summing to 19 min.", "BoltzTraP2, band interpolation and Boltzmann transport, 4 runs (16 atoms, 10 bands): from 5 s (88 irreducible k-points) to 18 s (1,720 irreducible k-points) on 4 vCPUs (AMD EPYC), summing to 35 s.", "BoltzTraP2, band interpolation and Boltzmann transport (16 atoms, 10 bands, 4,928 irreducible k-points): 82 s on 32 vCPUs (AMD EPYC).", "Together these used 5.7 vCPU-hours."]}}